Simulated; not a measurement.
{"formula": "BaSr4In2", "space_group": "R-3m", "property": "Bader charges", "method": {"name": "r²SCAN, with Bader's analysis of the density", "program": "our DFT code", "known_error": "In our tests on over 100 crystals, our DFT code's and VASP's mean charges of an element differed by 0.01 e in the median, and by about 0.3 e at most, in perchlorates, where our DFT code's match a calculation with all the electrons."}, "notes": ["A Bader charge is not an oxidation state: in a salt it's usually smaller, and in an alloy it also counts how the atoms share the space.", "Our own script averages the atoms' charges, and gives any maximum of the density on a bond between two like atoms of a non-metal or metalloid to those atoms.", "Electrons between the atoms, as in an electride, count as an atom's unless the density has a maximum there."], "caution": "The crystal's structure or ground state is in some doubt; see the notes after the results.", "structure": {"cell": {"a": 5.936, "c": 28.687}, "sites": [["Ba", "3a", 0, 0, 0], ["Sr", "6c", 0, 0, 0.1362], ["Sr", "6c", 0, 0, 0.3926], ["In", "6c", 0, 0, 0.2569]], "relaxed_in": "r²SCAN", "starting_structure": "a calculated one from the Alexandria database"}, "values": {"mean_charges_e": {"Ba": 0.9, "Sr": 1.17, "In": -2.8}, "mean_basin_volumes_Å3": {"Ba": 35.3, "Sr": 27.1, "In": 74.0}}, "ground_state": {"method": "r²SCAN", "program": "our DFT code", "energy_above_hull_meV_per_atom": 32, "magnetic_order": "none"}, "notes_on_the_results": {"notes": ["The remaining notes are on the crystal's structure and ground state.", "The ground state's bands, in r²SCAN, touch or overlap only slightly, and that functional can close a real gap."]}, "run_times": {"this_property": ["Our DFT code, r²SCAN single point with Bader charges (7 atoms, 338 k-points): 22 s on 4 vCPUs (Intel Xeon)."]}}